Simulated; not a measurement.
{"title": "Selective deposition: MoCl₅ [molybdenum pentachloride] on a layer of the inhibitor PhSH [benzenethiol] on bare TiN(100)", "layer": {"each_molecule_binds_by": "PhSH → C₆H₅S* + ½ H₂", "molecules_in_the_full_cell": 5, "molecules_per_nm2": 2.8, "note": "The layer is taken as given here, whether or not it would form and last at a process's temperature."}, "notation": "A star marks what is bound to the surface, and an inhibitor's group is written as its formula in square brackets.", "series": [{"series": "Selective deposition: MoCl₅ [molybdenum pentachloride] on a layer of PhSH [benzenethiol] on each surface", "what_changes": "the surface"}, {"series": "Selective deposition: each precursor on a layer of PhSH [benzenethiol] on bare TiN(100)", "what_changes": "the precursor"}, {"series": "Selective deposition: MoCl₅ [molybdenum pentachloride] on a layer of each inhibitor on bare TiN(100)", "what_changes": "the inhibitor"}], "method": {"slab": "The slab was cut from the bulk crystal, with 4 atomic layers. The lowest 2 are held at the bulk's places. Its pattern was then repeated in a wider cell. Learned potentials proposed the layer's packing. For this record DFT relaxed all but the 80 held atoms of the slab's 220 (Ti₈₀C₃₀H₂₅N₈₀S₅), in a periodic cell of 13.36 by 13.36 Å at 90° (1.78 nm²) that is 27.5 Å high. Those atoms and that height are the full layer's.", "dft": "Plane-wave PAW DFT, with a cutoff of 510 eV (around which the plane waves fade out), a 2×2 mesh of k-points shifted from Γ by 0.5 and 0.5 of a step, Gaussian smearing of 0.2 eV and a dipole correction. Each gas is one molecule in a box, at the same cutoff. Structures were converged on r²SCAN+rVV10's own forces, to 0.05 eV/Å, or at worst 0.1, unless a doubt says otherwise, by our optimiser, in which a learned potential only chooses the next point. Each energy is then a single point with a search for lower electronic states, magnetic ones included. The values in optB88-vdW and rev-vdW-DF2 are such single points on r²SCAN+rVV10's structures, and not those methods' own minima or saddles.", "search": "The structures were proposed by the potential PET-MAD (PET-MAD-S 1.6, learned from r²SCAN without spin), with D3(BJ) added. For binding, the whole precursor was dropped on the layer from up to 24 starts, and the lowest were briefly annealed with the layer. A reaction's own start counts as bound too, unless the potential's way in to it has a hump that would hinder it. A lower start behind such a hump is noted, or listed as a reaction if it binds by over 1.8 eV. Each search's energies count from the lowest, in DFT, of a few forms of the layer alone, among them any lower one that it had itself made. These reactions were searched, unless a note says otherwise: the sort that is fastest on the clean face and up to two others, at the roomiest places that the layer leaves, and the likeliest of a few sorts of attack on the inhibitor. For each, the precursor was lowered into the layer from up to 24 starts, held with its bonds half made, and annealed. The lowest structures were climbed to saddles, or scanned along those bonds. Where the top was low, the precursor was also drawn back out by stages, to look for a higher point on its way in. DFT then converged the best path's top and its products, but didn't follow the path between them. A saddle has a negative curvature in DFT along the reacting bonds, and may have soft unstable motions besides. Where none was reached, the top is a structure that springs held, without the springs' energy, which can lie above or below the true saddle. Where the way in has a top too, the values are for the one whose free energy at 500 K is estimated to be higher, and each rate takes whichever is higher by its own method and temperature. A second learned potential also annealed some of the best structures, and its structure is used where DFT found that clearly lower. A lower pose or path, or another reaction altogether, may exist.", "states": "All of these are r²SCAN+rVV10's, unless a key names another method. An atom's number is its place in the cell, and a bonded neighbour is any atom within about 1.3 times the sum of the covalent radii, which at a saddle can be a mere contact. Energies count from the surface before the step, with any arriving gas far away. Atoms' moments are Hirshfeld's. The dipole is the whole cell's, and is positive where its positive end is on top. The room above a site is the mean distance to the inhibitors' nearest heavy atom from points 1.5, 3 and 4.5 Å above it, each counted up to 6 Å. Positions are those of the precursor and the atoms that hold it, with the vacuum along +z.", "rates": "Rates are by transition-state theory, from each named method's energies on r²SCAN+rVV10's structures, with a value for each temperature. The spread is the range of the methods' logarithms. rev-vdW-DF2 and optB88-vdW are close kin, so their agreement shows little. Gases are ideal, with their translation, rigid rotation, symmetry number and spin. Vibrations from the clean face are r²SCAN+rVV10's harmonic ones for the same sort of state without the inhibitor, so they leave out any entropy that crowding takes. Estimated vibrations come from a rule of ours, which turns a gas's rigid motions into soft vibrations and is fitted to calculated ones, so their prefactors are only typical ones. On 919 calculated states, most of them outside that fit, it misses the free energy's thermal part by 12% on average (about 13-fold in a rate at 280 °C), and by far more with bulky ligands, so it's shifted to match a like calculated state where there is one. Every site is taken to cover 0.2 nm², to match the calculated one, to ignore its neighbours and to trap each molecule that strikes it while it's empty. Desorption follows from that by detailed balance. “At once” marks a constant over kT/h, about 10¹³ s⁻¹, where this theory fails and no spread is given. A reaction's rate is how fast an unreacted site is converted for good, if that were its only reaction. A product can fall back until its by-product leaves, or until a further step uses it up, which is assumed to take a second. Only the time that a site spends unreacted is counted, unless a reaction's note says otherwise, so a rate can exceed that step's. The rate includes the wait for a molecule, so it can't exceed the collisions, and methods that all reach that limit may still differ on the barrier. Tunnelling, other conformers and a weakly bound molecule's free gliding are left out, so the spread isn't the whole error. These are single steps on an ideal face, and not rates of growth. An unbonded top on the way in has a loose molecule's estimate, plus 0.14 eV at 500 K, which is the mean excess of six such tops' own vibrations on oxides."}, "known_errors": ["This method's transition states missed our check against measurements: r²SCAN+rVV10 put 18 of 19, mostly of small molecules on silicon and metals, lower against the gas than experiments do, and was off by 0.38 eV on average (76% of their mean size, or 3.7 decades in a rate at 250 °C), and rev-vdW-DF2 by 0.30 eV (59%). A second check judged r²SCAN+rVV10's mean errors by pass marks that we fixed beforehand. Its measurements are mostly of small molecules, and its desorptions mostly of weakly bound ones, near 200 K. The 55 free-energy barriers to desorption from metals were 22% off, mostly too high, which passes, but is no better than guessing one value for all (rev-vdW-DF2 was 30% off, mostly too low, and misses). Without Au and Ag r²SCAN+rVV10's error is 32%, which would miss. The 31 on bare oxides and graphite were 18% off, which passes (rev-vdW-DF2 was 29% off, and misses). The 20 prefactors of desorption were 1.5 decades off, mostly too high, which only just passes, but is no better than guessing one value for all. The 16 free-energy barriers to a first reaction on metals were 26% off, mostly too low, which misses (rev-vdW-DF2 was 26% off, mostly too low, and misses). The 14 free-energy barriers to a layer's decomposition on metals were 51% off, mostly too high, which misses, and is no better than guessing one value for all (rev-vdW-DF2 was 50% off, and misses). The worst was four times too high, in a perfect layer that left its fragments no free site, and 3 more layers gave no value. The 10 chances that a precursor reacts at a collision were 4.2 decades off, too high in 8, which misses, and is no better than guessing one value for all (rev-vdW-DF2 was 4.0 decades off, too high in 8, and misses). About half of those references are our estimates from the dose that saturates a face, whereas the calculation is for its best site. The 12 chances that H₂ or CH₄ reacts at a collision with a metal were 1.6 decades off, too high in 12, which passes (rev-vdW-DF2 was 1.0 decades off, too high in 10, and passes). The 43 full layers' densities were 27% off, which misses. On metals the outcome was right for 42 of 43 molecules that react on heating, and 18 of 27 that leave whole, which misses. Another 5 of its slowest cases hadn't ended. No rate was checked for a precursor of Mo, Ru or Hf, on a native oxide, or for any precursor on a layer.", "The layer is one packing in a small periodic cell, on an ideal slab, and a missing molecule repeats in every cell. A real layer has a range of gaps, and boundaries and dirt, and can spread aside to make room. A co-reactant can also change it, as by hydrolysing a silane's remaining ligands. So these numbers don't say whether a real film grows. No barrier in a layer has been checked against a measurement.", "Forty cases on layers were searched again, from another seed and with twice the effort. In r²SCAN+rVV10, 76 bound states moved by 0.06 eV on average (5% of the binding), and three were lower by 0.2 to 0.9 eV. 126 reactions' tops moved by 0.15 eV (13% of their mean distance from the gas's level): 12 were lower by 0.2 to 1.3 eV, and 14 higher by 0.2 to 1.0. So the fastest rate at 250 °C moved over a hundredfold on 17 of 75 faces. Both searches share their potentials and their rules for sites, and can miss the same path.", "Outside the rates, energies are electronic ones, extrapolated to no smearing, with no zero-point, thermal or entropy terms and no spin–orbit coupling. They hold for this slab and coverage, and the slab's size wasn't varied for this case.", "These are calculated steps on ideal slabs, and no forecast of whether or where a film grows, even where the methods agree. A rule that we built on such steps called 22 of 50 published cases of selective deposition rightly (44%), where always saying “no selectivity” gets 25."], "on_the_full_layer": {"the_layer_alone": {"room_above_the_roomiest_site_Å": 2.6, "work_function_eV": 3.99, "dipole_e_Å": -1.47}, "binding": {"value": {"quantity": "adsorption energy of the whole precursor, which is negative where it binds", "eV": {"r²SCAN+rVV10": -3.14, "optB88-vdW": -2.78, "rev-vdW-DF2": -2.45}, "agreement": "The slab's 3 methods with dispersion agree on the sign, and span 0.69 eV, or 22% of r²SCAN+rVV10's value."}, "held_by": "bonding of its Cl to the face's Ti and bonding of its Mo to an inhibitor's S", "shortest_distances_Å": {"its Cl to the face's Ti": 2.42, "its Mo to an inhibitor's S": 2.5}, "height_of_its_Mo_above_the_undisturbed_layer's_highest_heavy_atom_Å": -1.8, "bader_charge_of_the_bound_molecule_e": -1.25}, "reactions": [{"sort": "scission of its Mo–Cl bond", "equation": "MoCl₅ → MoCl₄* + Cl*"}, {"sort": "an attack at the S that anchors the inhibitor, with a ligand going to the face's Ti", "equation": "[C₆H₅S]* + MoCl₅ → Cl* + [C₆H₅S]MoCl₄*"}, {"sort": "the whole precursor's entry between the inhibitors, to bind there", "equation": "MoCl₅ → MoCl₅*, between the inhibitors"}], "rates": {"celsius": [250, 400, 550], "gas_pressure_Pa": 10, "log10_collisions_with_a_site_per_second": [4.1, 4.1, 4.0], "the_whole_molecule": {"vibrations": "estimated", "entropy_of_adsorption_J_per_mol_K_at_400_C_and_1_bar": -218, "desorption": {"log10_prefactor_per_second_at_400_C": 19.3, "arrhenius_activation_energy_eV_at_400_C": {"r²SCAN+rVV10": 3.05, "rev-vdW-DF2": 2.37, "optB88-vdW": 2.69}, "log10_rate_constant_per_second": {"r²SCAN+rVV10": [-10.1, -3.6, 0.6], "rev-vdW-DF2": [-3.5, 1.6, 4.8], "optB88-vdW": [-6.7, -0.9, 2.8], "spread": [6.6, 5.2, 4.2]}}, "log10_share_of_sites_taken_if_it_did_not_react": {"r²SCAN+rVV10": [0.0, 0.0, 0.0], "rev-vdW-DF2": [0.0, 0.0, -0.8], "optB88-vdW": [0.0, 0.0, 0.0], "spread": [0.0, 0.0, 0.8]}}, "reactions": [{"equation": "MoCl₅ → MoCl₄* + Cl*"}, {"equation": "[C₆H₅S]* + MoCl₅ → Cl* + [C₆H₅S]MoCl₄*, where the inhibitor's group is in square brackets", "note": "A constrained structure stands in for its transition state, so its rate is rough. By r²SCAN+rVV10 at 250 °C its product mostly falls back, so its rate rests on the assumed further step, and would be higher if that is quicker.", "vibrations": "estimated", "log10_rate_of_first_reaching_its_product_per_site_per_second": {"r²SCAN+rVV10": [4.1, 4.1, 4.0], "rev-vdW-DF2": [4.1, 4.1, 4.0], "optB88-vdW": [4.1, 4.1, 4.0], "spread": [0.0, 0.0, 0.0]}, "log10_rate_per_site_per_second_if_it_were_the_only_reaction": {"r²SCAN+rVV10": [-1.3, -0.9, -0.6], "rev-vdW-DF2": [-1.5, -1.1, -1.6], "optB88-vdW": [-1.6, -1.1, -0.8], "spread": [0.3, 0.2, 1.0]}}, {"equation": "MoCl₅ → MoCl₅*, between the inhibitors"}]}}, "on_the_layer_with_one_molecule_missing": {"the_layer_alone": {"room_above_the_roomiest_site_Å": 3.4, "work_function_eV": 3.97, "dipole_e_Å": -1.44}, "binding": {"doubts": ["Some of these results are doubtful; see the notes after them."], "value": {"quantity": "adsorption energy of the whole precursor, which is negative where it binds", "eV": {"r²SCAN+rVV10": -5.43, "optB88-vdW": -4.98, "rev-vdW-DF2": -4.8}, "agreement": "The slab's 3 methods with dispersion agree on the sign, and span 0.63 eV, or 12% of r²SCAN+rVV10's value."}, "held_by": "bonding of its Cl to the face's Ti and bonding of its Mo to the face's N", "shortest_distances_Å": {"its Cl to the face's Ti": 2.42}, "height_of_its_Mo_above_the_undisturbed_layer's_highest_heavy_atom_Å": -1.1, "bader_charge_of_the_bound_molecule_e": -1.45, "notes_on_the_results": {"doubts": ["The search moved inhibitors by up to 2.0 Å across the face, and the energies include that. No barrier to those moves was calculated, so the layer may block more than this shows."]}}, "reactions": [{"sort": "scission of its Mo–Cl bond", "equation": "MoCl₅ → MoCl₄* + Cl*", "outcome": "DFT converged a saddle.", "doubts": ["Some of these results are doubtful; see the notes after them."], "values": [{"quantity": "energy of the saddle, from the layer and the gas apart", "eV": {"r²SCAN+rVV10": -4.22, "optB88-vdW": -3.93, "rev-vdW-DF2": -3.71}, "agreement": "The slab's 3 methods with dispersion agree on the sign, and span 0.51 eV, or 12% of r²SCAN+rVV10's value."}, {"quantity": "barrier, from the bound precursor to the saddle", "eV": {"r²SCAN+rVV10": 1.21, "optB88-vdW": 1.05, "rev-vdW-DF2": 1.08}, "agreement": "The slab's 3 methods with dispersion span 0.16 eV, or 13% of r²SCAN+rVV10's value."}, {"quantity": "that top less the same reaction's on the clean face, each from its own reactants apart, in its own cell and at its own best site, which needn't be the same one", "eV": {"r²SCAN+rVV10": 1.41, "optB88-vdW": 1.14, "rev-vdW-DF2": 1.12}, "agreement": "The slab's 3 methods with dispersion agree on the sign, and span 0.29 eV, or 21% of r²SCAN+rVV10's value."}, {"quantity": "reaction energy with all the products on the surface, from the layer and the gas apart", "eV": {"r²SCAN+rVV10": -4.56, "optB88-vdW": -4.31, "rev-vdW-DF2": -4.11}, "agreement": "The slab's 3 methods with dispersion agree on the sign, and span 0.45 eV, or 10% of r²SCAN+rVV10's value."}], "states": [{"state": "the reaction's top", "energy_eV": -4.22, "lengths_Å": {"Mo209–Cl210": 3.57, "Mo209–Ti132": 2.83, "Cl210–Ti131": 2.41}, "height_of_its_Mo_above_the_undisturbed_layer's_highest_heavy_atom_Å": -1.2, "bonded_neighbours_Å": {"Ti131": "N148 2.07, N154 2.09, N111 2.13, N149 2.16, N155 2.16, Cl210 2.41", "Ti132": "N149 2.11, N155 2.12, N112 2.16, N150 2.17, N156 2.19, Cl210 2.89", "Mo209": "N150 2.19, Cl214 2.32, Cl211 2.42, Cl212 2.43, Cl213 2.43", "Cl210": "Ti131 2.41, Ti132 2.89"}, "bader_charges_e": {"Ti131": 1.94, "Ti132": 1.78, "Mo209": 1.38, "Cl210": -0.66}, "moments_muB": {"cell": 0.71, "Ti131": -0.01, "Ti132": -0.23, "Mo209": 1.27, "Cl210": 0.0}, "work_function_eV": 4.38, "dipole_e_Å": -1.84}, {"state": "the products on the surface", "energy_eV": -4.56, "lengths_Å": {"Mo209–Cl210": 5.12, "Mo209–Ti132": 2.99, "Cl210–Ti131": 2.29}, "height_of_its_Mo_above_the_undisturbed_layer's_highest_heavy_atom_Å": -1.4, "bonded_neighbours_Å": {"Ti131": "N148 2.08, N154 2.13, N149 2.13, N155 2.14, N111 2.21, Cl210 2.29", "Ti132": "N155 2.08, N112 2.13, N156 2.14, N149 2.14, N150 2.18, Cl214 2.46", "Mo209": "N150 2.02, Cl214 2.39, Cl212 2.41, Cl213 2.42, Cl211 2.43", "Cl210": "Ti131 2.29"}, "bader_charges_e": {"Ti131": 1.97, "Ti132": 1.88, "Mo209": 1.4, "Cl210": -0.63}, "moments_muB": {"cell": 1.03, "Ti131": 0.0, "Ti132": -0.05, "Mo209": 1.17, "Cl210": 0.0}, "work_function_eV": 4.27, "dipole_e_Å": -1.72}], "positions_Å": {"the reaction's top": "N111 8.02 10.68 10.27; N112 10.69 12.03 10.30; Ti121 13.39 13.31 12.42; Ti127 9.30 14.69 12.42; Ti131 8.03 10.65 12.40; Ti132 10.62 11.98 12.46; Ti133 12.04 16.10 12.39; N148 6.06 11.30 12.27; N149 8.65 12.71 12.25; N150 11.35 14.02 12.40; N154 7.36 8.67 12.39; N155 10.06 9.95 12.24; N156 12.70 11.32 12.35; Mo209 11.22 13.75 14.57; Cl210 8.93 11.02 14.60; Cl211 8.95 14.54 14.82; Cl212 13.57 13.17 14.81; Cl213 11.92 16.07 14.82; Cl214 11.00 12.83 16.68"}, "notes_on_the_results": {"doubts": ["Its saddle wasn't followed down to the reactants and the products.", "The search moved inhibitors by up to 2.1 Å across the face, and the energies include that. No barrier to those moves was calculated, so the layer may block more than this shows."]}}, {"sort": "the reaction of a pose as DFT relaxed it", "equation": "MoCl₅ → its products* (Mo–Cl parted)", "outcome": "A pose that the learned potential had reached from the gas, with springs keeping the precursor whole, reacted as DFT relaxed it. No barrier before that pose was searched for.", "values": [{"quantity": "reaction energy with all the products on the surface, from the layer and the gas apart", "eV": {"r²SCAN+rVV10": -2.6, "optB88-vdW": -2.29, "rev-vdW-DF2": -2.0}, "agreement": "The slab's 3 methods with dispersion agree on the sign, and span 0.60 eV, or 23% of r²SCAN+rVV10's value."}], "states": [{"state": "the products on the surface", "energy_eV": -2.6, "height_of_its_Mo_above_the_undisturbed_layer's_highest_heavy_atom_Å": 2.0, "bonded_neighbours_Å": {"Mo209": "Cl214 2.24, Cl213 2.26, Cl210 2.26, Cl211 2.27, Cl212 2.80"}, "bader_charges_e": {"Mo209": 1.86}, "moments_muB": {"cell": 1.99, "Mo209": 1.59}, "work_function_eV": 4.97, "dipole_e_Å": -2.44}]}], "not_searched": ["No further reaction was searched, since in the learned potential the precursor reacts freely with the face itself."], "note_on_the_rates": "The bound precursor hardly leaves at these temperatures, so its metal is taken up however slowly it then reacts.", "rates": {"celsius": [250, 400, 550], "gas_pressure_Pa": 10, "log10_collisions_with_a_site_per_second": [4.1, 4.1, 4.0], "the_whole_molecule": {"vibrations": "estimated", "entropy_of_adsorption_J_per_mol_K_at_400_C_and_1_bar": -218, "desorption": {"log10_prefactor_per_second_at_400_C": 19.3, "arrhenius_activation_energy_eV_at_400_C": {"r²SCAN+rVV10": 5.34, "rev-vdW-DF2": 4.71, "optB88-vdW": 4.89}, "log10_rate_constant_per_second": {"r²SCAN+rVV10": [-32.2, -20.7, -13.4], "rev-vdW-DF2": [-26.1, -16.0, -9.6], "optB88-vdW": [-27.9, -17.4, -10.7], "spread": [6.1, 4.7, 3.8]}}, "log10_share_of_sites_taken_if_it_did_not_react": {"r²SCAN+rVV10": [0.0, 0.0, 0.0], "rev-vdW-DF2": [0.0, 0.0, 0.0], "optB88-vdW": [0.0, 0.0, 0.0], "spread": [0.0, 0.0, 0.0]}}, "reactions": [{"equation": "MoCl₅ → MoCl₄* + Cl*", "note": "By r²SCAN+rVV10 at 250 °C its product mostly falls back, so its rate rests on the assumed further step, and would be higher if that is quicker.", "vibrations": "from the clean face and estimated", "over_its_transition_state_from_the_bound_molecule": {"log10_prefactor_per_second_at_400_C": 13.2, "arrhenius_activation_energy_eV_at_400_C": {"r²SCAN+rVV10": 1.27, "rev-vdW-DF2": 1.14, "optB88-vdW": 1.11}, "log10_rate_constant_per_second": {"r²SCAN+rVV10": [1.0, 3.7, 5.4], "rev-vdW-DF2": [2.2, 4.7, 6.2], "optB88-vdW": [2.5, 4.9, 6.4], "spread": [1.5, 1.2, 1.0]}}, "log10_reverse_rate_constant_per_second": {"r²SCAN+rVV10": [9.4, 10.1, 10.6], "rev-vdW-DF2": [8.8, 9.7, 10.2], "optB88-vdW": [9.0, 9.8, 10.3], "spread": [0.6, 0.4, 0.4]}, "log10_rate_of_first_reaching_its_product_per_site_per_second": {"r²SCAN+rVV10": [1.0, 3.6, 4.0], "rev-vdW-DF2": [2.2, 4.0, 4.0], "optB88-vdW": [2.5, 4.0, 4.0], "spread": [1.5, 0.4, 0.0]}, "log10_rate_per_site_per_second_if_it_were_the_only_reaction": {"r²SCAN+rVV10": [-8.4, -6.4, -5.1], "rev-vdW-DF2": [-6.6, -5.0, -4.0], "optB88-vdW": [-6.4, -4.9, -3.9], "spread": [2.0, 1.5, 1.2]}}, {"equation": "MoCl₅ → its products* (Mo–Cl parted)", "note": "No barrier was found on the path to its product. By r²SCAN+rVV10 at 250 °C its product mostly falls back, so its rate rests on the assumed further step, and would be higher if that is quicker.", "vibrations": "estimated", "log10_rate_per_site_per_second_if_it_were_the_only_reaction": {"r²SCAN+rVV10": [-27.3, -21.1, -17.2], "rev-vdW-DF2": [-27.0, -20.9, -17.0], "optB88-vdW": [-25.9, -20.0, -16.3], "spread": [1.4, 1.1, 0.9]}}]}}, "run_times": ["annealing of the layer with the learned potential PET-MAD and D3(BJ), 2 runs (208 to 220 atoms): 441 to 532 s each on 16 vCPUs (AMD EPYC, Intel Xeon).", "search for the precursor's poses on the layer with the learned potential PET-MAD and D3(BJ), 2 runs (214 to 226 atoms): 1,275 to 1,328 s each on 16 vCPUs (AMD EPYC).", "search for the precursor's reaction in the layer with the learned potential PET-MAD and D3(BJ), 3 runs (214 to 226 atoms): 3,638 to 6,059 s each on 16 vCPUs (AMD EPYC).", "r²SCAN+rVV10 relaxation of a molecule in the DFT code, with the learned potential PET-MAD choosing the steps (6 atoms): 102 s on 8 vCPUs (AMD EPYC).", "r²SCAN+rVV10 single point of a molecule in the DFT code, with a search for lower electronic states (6 atoms): 49 s on 8 vCPUs (AMD EPYC).", "r²SCAN+rVV10 relaxation, with the learned potential PET-MAD choosing the steps, 9 runs (214 to 226 atoms): 520 to 2,140 s each on 32 vCPUs (AMD EPYC, Intel Xeon).", "anneals by molecular dynamics, and relaxations with a learned potential, and not DFT, 5 runs (214 to 226 atoms): 158 to 200 s each on one shared H100.", "r²SCAN+rVV10 single point, with a search for lower electronic states, 11 runs (214 to 226 atoms): 338 to 1,292 s each on 32 vCPUs (AMD EPYC, Intel Xeon).", "r²SCAN+rVV10 relaxation, with the learned potential PET-MAD choosing the steps, 8 runs (208 to 220 atoms): 139 to 2,453 s each on 16 vCPUs (AMD EPYC, Intel Xeon).", "r²SCAN+rVV10 single point, with a search for lower electronic states, 4 runs (208 to 220 atoms): 993 to 2,918 s each on 16 vCPUs (AMD EPYC, Intel Xeon).", "r²SCAN+rVV10 held relaxation, with the learned potential PET-MAD choosing the steps, 3 runs (226 atoms): 667 to 979 s each on 32 vCPUs (AMD EPYC, Intel Xeon).", "r²SCAN+rVV10 search for a saddle in the DFT code, with the learned potential PET-MAD choosing the steps, 4 runs (214 to 226 atoms): 908 to 2,690 s each on 32 vCPUs (AMD EPYC, Intel Xeon).", "r²SCAN+rVV10 relaxation of a molecule in the DFT code, with the learned potential PET-MAD choosing the steps (17 atoms): 392 s on 16 vCPUs (Intel Xeon).", "r²SCAN+rVV10 single point of a molecule in the DFT code, with a search for lower electronic states (17 atoms): 105 s on 16 vCPUs (Intel Xeon).", "rev-vdW-DF2 single point, with a search for lower electronic states, 4 runs (208 to 220 atoms): 305 to 998 s each on 16 vCPUs (AMD EPYC, Intel Xeon).", "optB88-vdW single point, with a search for lower electronic states, 4 runs (208 to 220 atoms): 490 to 537 s each on 16 vCPUs (AMD EPYC).", "rev-vdW-DF2 single point of a molecule in the DFT code, with a search for lower electronic states (6 atoms): 35 s on 8 vCPUs (AMD EPYC).", "optB88-vdW single point of a molecule in the DFT code, with a search for lower electronic states (6 atoms): 52 s on 8 vCPUs (AMD EPYC).", "rev-vdW-DF2 single point, with a search for lower electronic states, 11 runs (214 to 226 atoms): 251 to 911 s each on 32 vCPUs (AMD EPYC, Intel Xeon).", "optB88-vdW single point, with a search for lower electronic states, 11 runs (214 to 226 atoms): 271 to 1,105 s each on 32 vCPUs (AMD EPYC, Intel Xeon).", "rev-vdW-DF2 single point of a molecule in the DFT code, with a search for lower electronic states (17 atoms): 90 s on 16 vCPUs (Intel Xeon).", "optB88-vdW single point of a molecule in the DFT code, with a search for lower electronic states (17 atoms): 44 s on 16 vCPUs (AMD EPYC)."]}